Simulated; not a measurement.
{"formula": "MgMn6Sn6", "space_group": "P6/mmm", "property": "magnetic ground state among collinear orders", "method": {"name": "r²SCAN", "program": "dft", "known_error": "On metals of V to Ni other than oxides and halides in our tests, it told rightly whether a magnet has a net moment or is an antiferromagnet in 82 of 96, made strong magnets' net moments 14% too large on average, and gave moments to 13 of 22 that have no magnetic order. Its competing phases and elements may have used any of our builds. Put on one zero, their energies agreed within 0.13 meV per atom in nine of ten, but about one magnetic run in fifty ended in another state."}, "notes": ["The moments are spins alone, and a site's is that within a sphere whose radius is about 0.4 of its atom's shortest bond.", "A label such as Sn1 counts that element's sites, in the structure's order.", "The values with spin–orbit coupling rest on a further run, with no atom moved and the spins started along c. All the others leave it out.", "r²SCAN puts grey tin, the reference for Sn, about 0.1 eV per atom too far below white tin, the metal (against the real difference in Mehl et al., arXiv:2010.07168). So a metal's formation energy can be about 0.1 eV too high for each Sn atom, as our fit to measured intermetallics also finds, with a wide scatter. That changes its energy above the hull only where elemental Sn is a competing phase.", "Plain r²SCAN's moments in the antiferromagnetic metals that we tested were about right where the measured ones are large, but 1 to 2 μB too high where those are about 2 μB or less. Plain r²SCAN also gives moments, small or large, to many metals that have no magnetic order.", "r²SCAN's large moments on Mn made several metals' volumes over 5% too large in our tests."], "caution": "Some of these results are doubtful; see the notes after them.", "structure": {"cell": {"a": 5.631, "c": 9.034}, "sites": [["Mg", "1a", 0, 0, 0], ["Mn", "6i", 0.5, 0, 0.2492], ["Sn", "2c", "1/3", "2/3", 0], ["Sn", "2d", "1/3", "2/3", 0.5], ["Sn", "2e", 0, 0, 0.329]], "relaxed_in": "r²SCAN", "starting_structure": "a calculated one from the Materials Project"}, "values": {"magnetic_order": "antiferromagnetic", "kind_of_order_is_decided_in_this_method": true, "net_moment_μB_per_formula_unit": 0.0, "site_moments_μB": {"Mn": [3.68, -3.68, 3.53, -3.53], "Sn1": [0.1, -0.1, 0.05, -0.05], "Sn2": [0.12, -0.12, 0.06, -0.06], "Sn3": [0.05, -0.05]}, "with_spin_orbit": {"sizes_of_spin_moments_μB": {"Mn": {"from": 3.53, "to": 3.68}}}, "without_it_on_the_same_k_points": {"sizes_of_spin_moments_μB": {"Mn": {"from": 3.53, "to": 3.68}}}, "list_of_orders": [{"order": "spins opposed in 1/3 of the Mn–Mn pairs at 2.80 Å and 2/3 at 4.56 Å", "energy_meV_per_magnetic_atom": -30}, {"order": "the ground state's order (spins opposed in 1/3 of the Mn–Mn pairs at 2.80 Å and none at 4.56 Å)", "energy_meV_per_magnetic_atom": -28}, {"order": "spins opposed in 1/3 of the Mn–Mn pairs at 2.80 Å and 1/3 at 4.56 Å", "energy_meV_per_magnetic_atom": -25}, {"order": "spins opposed in 1/3 of the Mn–Mn pairs at 2.80 Å and all at 4.56 Å", "energy_meV_per_magnetic_atom": -11.4}, {"order": "parallel spins", "energy_meV_per_magnetic_atom": 0}]}, "ground_state": {"method": "r²SCAN", "program": "dft", "energy_above_hull_meV_per_atom": 25}, "notes_on_the_results": {"notes": ["By their coarse meshes of k-points, the list's energies can be several meV off.", "Spins are opposed in 1/3 of the Mn–Mn pairs at 2.82 Å. The spins form (100) layers 2.4 Å apart, two up and two down.", "This is the lowest state found from 17 collinear starts. The list's distances and energies, per Mn, are from rougher runs with fewer k-points, on the structure relaxed from parallel spins. With the two compared states relaxed and with the full k-points, this state lies 34 meV per Mn below parallel spins. The order that is lowest in the list ends 1.0 meV per Mn above this one. The list leaves out further states, from −0.6 up.", "In its magnetic order, a distortion strains the crystal by up to 0.3% and shifts atoms by up to 0.07 Å, which is averaged out in the structure that is given."]}}